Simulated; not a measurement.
{"formula": "LiHfAl6", "space_group": "P4/mmm", "property": "plasma frequency and Fermi velocity", "method": {"name": "r²SCAN", "program": "The DFT code and BoltzTraP2 26.3.1", "known_error": "In our tests on 28 metals, its plasma frequencies missed the measured ones by 13% in the median and were mostly too high, most of all in the magnets Fe and FeSn, at 1.7 and 2.6 times the measured."}, "notes": ["BoltzTraP2 interpolated the bands from 160 irreducible k-points. The sums over the Fermi surface are at 300 K, without spin–orbit coupling. The plasma frequency is Drude's, unscreened. All electrons are taken to have one mean free path λ, which isn't calculated. Correlations that make electrons heavier are left out."], "values": {"plasma_frequency_eV": 5.85, "rms_fermi_velocity_1e5_m_per_s": 7.97, "resistivity_times_mean_free_path_1e-16_ohm_m2": 12.3, "lowest_plasma_frequency_eV": 5.74, "highest_plasma_frequency_eV": 6.07, "resistivity_times_mean_free_path_along_best_axis_1e-16_ohm_m2": 11.9, "resistivity_times_mean_free_path_along_worst_axis_1e-16_ohm_m2": 12.5}, "structure": {"cell": {"a": 4.023, "c": 8.091}, "sites": [["Li", "1a", 0, 0, 0], ["Hf", "1b", 0, 0, 0.5], ["Al", "1c", 0.5, 0.5, 0], ["Al", "1d", 0.5, 0.5, 0.5], ["Al", "4i", 0, 0.5, 0.242]], "relaxed_in": "r²SCAN", "starting_structure": "a calculated one from the Alexandria database"}, "ground_state": {"method": "r²SCAN", "program": "dft", "energy_above_hull_meV_per_atom": 13, "magnetic_order": "none"}, "notes_on_the_results": {"notes": ["The plasma frequency is 5.74 eV in the ab plane and 6.07 along c, with a root mean square of 5.85. On their own k-mesh, these sums have 0.34 states per eV and atom at the Fermi level.", "The resistivity times λ is 12.5 × 10⁻¹⁶ Ω m² in the ab plane and 11.9 along c, with a harmonic mean of 12.3."]}, "run_times": {"this_property": ["r²SCAN single point with band energies, 2 runs (8 atoms, 384 k-points): 12 s (bands at 65 k-points) and 14 s (bands at 160 k-points) on 4 vCPUs (Intel Xeon).", "r²SCAN single point with band energies (8 atoms, 384 k-points, bands at 320 k-points): 7 s on 16 vCPUs (Intel Xeon).", "BoltzTraP2, band interpolation and Boltzmann transport, 2 runs (8 atoms, 5 bands): 13 s (160 irreducible k-points) and 14 s (65 irreducible k-points) on 4 vCPUs (Intel Xeon).", "Together these used 5.4 vCPU-minutes."]}}